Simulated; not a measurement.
{"reaction": "[Zn(C₂H₈N₂)(H₂O)₄]²⁺ + C₂H₈N₂ ⇌ [Zn(C₂H₈N₂)₂(H₂O)₂]²⁺ + 2 H₂O", "what": "Binding of C₂H₈N₂, to give Zn(II) with 2 × ethylenediamine, at a net charge of +2", "ligand": {"name": "ethylenediamine", "as_a_neutral_molecule": "C₂H₈N₂", "SMILES_without_its_movable_protons,_and_with_its_donors_numbered": "[NH2:1]CC[NH2:2]"}, "about": "An equilibrium in water at 25 °C and infinite dilution, of the sort that decides what wet etches, cleans and polishes dissolve and keep in solution. A complex here has one central atom, and is given in its lowest form found, with whatever number of bound waters that has. Ions and ligands are crossed to fill series, so many of these species would really precipitate, polymerise or react further, or form too slowly to be seen, and none of that is considered.", "series": ["Binding of C₂H₈N₂, to give M(II) with 2 × ethylenediamine, at a net charge of +2", "Binding of L, with a charge of 0, to give Zn(II) with 2 × L, at a net charge of +2", "Binding of C₂H₈N₂, to give Zn(II) with n × ethylenediamine, at a net charge of +2"], "method": {"solvent": "There are two models of the water, both inside a continuum. The fuller one gives each solute 12 explicit outer waters, beyond any that are bound to its centre. The other has no outer waters. The continuum has no hydrogen bonds, and hydrates small or highly charged ions too weakly, so without outer waters a reaction that neutralises charge is often too favourable by many powers of ten.", "structures": "The learned potential OrbMol-v2, with a cheap continuum and corrections from DFT, searched the number of bound waters, the donors, the protons' places, the shape and the conformation. The lowest forms were then relaxed in B3LYP-D4 by PySCF, in C-PCM water with SMD's radii, with def2-SVP on H to F, def2-TZVP on heavier atoms (less the main groups' f functions), and diffuse functions on N, chalcogens and halogens. They were ranked by their free energy in ωB97M-V, the main method, less 8 kJ/mol for each bound water, which is our estimate of its gain from outer waters. The lowest was given outer waters, as were any close second and any likely form with one or two more bound waters, which may last only among outer ones. The lowest of those was then taken, by that method and the potential's vibrations, or by DFT's own where those were in doubt. It's used in every method. The model with no outer waters uses the form from which that cluster was begun, which needn't be its own lowest. Except under its clusters, a species is described below as it is with no outer waters.", "outer_waters": "The learned potential searched about 250 arrangements of the outer waters on that form, and B3LYP-D4 relaxed the whole of the likeliest cluster in which the solute keeps its protons and ligands. Its vibrations are from one-sided differences of DFT's forces, less the potential's estimate of their anharmonic error. A solute X has the chemical potential of X(H₂O)₁₂, less that of (H₂O)₁₂ at a twelfth of the liquid's concentration. One minimum so stands for the liquid's many arrangements. Bound waters may come off as it relaxes, which leaves more than 12 outer ones, and those further ones are subtracted at water's own chemical potential. The solute's conformation isn't searched again among the waters, so it may keep an inner hydrogen bond that they would really open. A free ligand, or an ion with only water's ligands, usually has the mean of two or three independent searches. Any CCSD(T) value with outer waters is ωB97M-V's, plus what CCSD(T) changes in the reaction without them, in which each proton is for this counted as H₃O⁺ less H₂O. There is none if a species has another form among the waters.", "free_energies": "All methods share the terms for nuclear motion: a rigid rotor with B3LYP-D4's unscaled harmonic vibrations, from differences of its forces, with Grimme's free-rotor entropy for modes under about 100 cm⁻¹. Small imaginary wavenumbers, which waters' nearly free turns often give, count as real. The terms include the spin's multiplicity and the symmetry number, which for a complex and its clusters is that of its donors on the nearest ideal polyhedron, halved if it's chiral and its ligand isn't. A linear complex has the whole molecule's, if that is larger. Other forms, conformers and orbital degeneracy aren't counted. Solutes are at 1 mol/L, and water is the pure liquid.", "energies": "Final energies are single points by PySCF, in the def2-TZVPD basis with density fitting, in SMD's continuum of water at 25 °C, with SMD18's radii for Br and I and at least 2 Å for each metal. Elements past Kr have def2's scalar-relativistic core potentials, and there is no other relativity, no spin–orbit coupling and no counterpoise correction. The second continuum is C-PCM, with 1.2 times the van der Waals radii (1.32 Å for H, and at least 2.4 Å for metals) and no surface tensions. The values in a vacuum are on the same structures. There most ions with two or more negative charges don't bind their last electrons, which only the basis holds in. CCSD(T) is a composite estimate of its basis limit in a vacuum, with ωB97M-V's solvation energy added: Hartree–Fock in quadruple zeta, MP2's correlation extrapolated from triple and quadruple zeta (both by PySCF), and Psi4's DLPNO-CCSD(T) less its local MP2 in triple zeta, with its normal cut-offs, but for a tight one on pairs and looser ones on triples. The bases are jun-cc-pV(n+d)Z for H, B to F and Al to Cl, cc-pwCVnZ for the d block, and aug-cc-pwCVnZ less its highest diffuse shell for the heavier p block, with core potentials from Cu on. The d block's outer cores and the heavier p block's d shells are correlated, and other cores are frozen. On 14 small reactions of ours, the local approximation was 0.014 eV (0.6% of their mean size) from canonical CCSD(T) on average, and at most 0.04 eV (3%), and bound every complex a little too weakly.", "water": "With outer waters, a water molecule's chemical potential is the step from (H₂O)₁₂ to (H₂O)₁₃, by the means of about 16 searches of each. Without them, it's that of one molecule in the continuum, at 55.34 mol/L.", "properties": "Charges, spins and Wiberg's bond orders are of ωB97M-V's orbitals in SMD, in intrinsic atomic orbitals that are built on the free atoms' Hartree–Fock orbitals. The frontier levels are that calculation's too, where the lowest empty one is often a diffuse state, and the dipole is about the centre of mass.", "tests": "Of 464 species that were searched again with twice the starts, 13 came out over 14 kJ/mol lower with outer waters, which is 2.5 powers of ten in a constant, and 13 as much higher. The largest fall was 25 kJ/mol. Of 925 searches of outer waters on ions that had several, 1 ended over 25 kJ/mol above their middle one, or the lower of two. Such a stray is left out, but wouldn't be noticed in a complex with a ligand, which nearly always has only one. In 189 reactions with no outer waters, ωB97M-V/def2-QZVPPD was 2.9 kJ/mol from the main method on average (4.2% of their free energies' mean size). In 189 reactions with no outer waters, ωB97M-V by Psi4 was 0.9 kJ/mol from the main method on average (1.3% of their free energies' mean size).", "runs": "The runs below include those on rival forms, whose warnings needn't apply to the forms that are used."}, "doubts": ["Some of these results are doubtful; see the notes after them."], "results": [{"model": "with 12 outer waters", "equation": "[Zn(C₂H₈N₂)(H₂O)₄]²⁺ + C₂H₈N₂ ⇌ [Zn(C₂H₈N₂)₂(H₂O)₂]²⁺ + 2 H₂O", "known_error": "Against 553 binding constants that were measured, or follow from measured constants, ωB97M-V's values with 12 outer waters were 2.5 powers of ten off on average (50% of their mean size), with a mean error of +1.8. The other methods' average misses were: PBE0-D3(BJ) 3.3, r²SCAN-D4 2.9, CCSD(T) 2.5 (on 131). Between like-charged cases that differ only in the ion or the ligand, the 2741 changes were off by 67% of their measured mean size, and 92% of the 1754 of a power of ten or more had the right sign. Within one oxidation state, the 2708 changes were off by 67% of their measured mean size, and 92% of the 1736 of a power of ten or more had the right sign. The check of ωB97M-V, whose marks were 2 powers of ten, 50% and 85%, was missed. For the 172 with a ligand that we class, like this one, as binding by two donors, the mean error was +2.3, with a standard deviation of 1.8. For the 78 with this case's charges, the mean error was +2.4, with a standard deviation of 1.8. For the 45 with this ion, the mean error was +2.7, with a standard deviation of 2.1. For the 21 with this ligand, the mean error was +2.8, with a standard deviation of 1.6.", "scatter": "Independent searches of one solute's outer waters scatter by about 6 kJ/mol, which here is a standard deviation of about 1.5 in the value.", "log₁₀ K of binding": {"ωB97M-V": 7.6, "PBE0-D3(BJ)": 8.0, "r²SCAN-D4": 5.9, "CCSD(T)": 8.2}, "agreement": "The 4 methods agree in sign, and span 2.3, or 30% of ωB97M-V's value. They share the structures and the model of the water, whose errors aren't in that spread."}, {"model": "with no outer waters", "equation": "[Zn(C₂H₈N₂)(H₂O)₄]²⁺ + C₂H₈N₂ ⇌ [Zn(C₂H₈N₂)₂(H₂O)₂]²⁺ + 2 H₂O", "known_error": "Against 553 binding constants that were measured, or follow from measured constants, ωB97M-V's values with no outer waters were 9.3 powers of ten off on average (185% of their mean size), with a mean error of +9.3. The other methods' average misses were: PBE0-D3(BJ) 10.0, r²SCAN-D4 10.1, LC-ωPBE-D3(BJ) 10.4, CCSD(T) 9.1 (on 188). Between like-charged cases that differ only in the ion or the ligand, the 2741 changes were off by 121% of their measured mean size, and 93% of the 1754 of a power of ten or more had the right sign. Within one oxidation state, the 2708 changes were off by 120% of their measured mean size, and 93% of the 1736 of a power of ten or more had the right sign. The check of ωB97M-V, whose marks were 2 powers of ten, 50% and 85%, was missed. For the 172 with a ligand that we class, like this one, as binding by two donors, the mean error was +9.8, with a standard deviation of 4.6. For the 78 with this case's charges, the mean error was +4.3, with a standard deviation of 3.5. For the 45 with this ion, the mean error was +8.0, with a standard deviation of 5.3. For the 21 with this ligand, the mean error was +5.5, with a standard deviation of 1.2.", "log₁₀ K of binding": {"ωB97M-V": 9.8, "PBE0-D3(BJ)": 10.9, "r²SCAN-D4": 9.5, "LC-ωPBE-D3(BJ)": 12.2, "CCSD(T)": 10.4}, "agreement": "The 5 methods agree in sign, and span 2.7, or 28% of ωB97M-V's value. They share the structures and the model of the water, whose errors aren't in that spread.", "in_another_continuum": {"ωB97M-V in C-PCM": 12.0}}], "free_energy's_parts_kJ_per_mol": {"ωB97M-V energy in a vacuum": -97.4, "ωB97M-V SMD solvation": 41.4, "B3LYP-D4 nuclear motion, with spin and symmetry": -0.1, "total with no outer waters": -56.1, "ωB97M-V change to the model with outer waters": 12.6, "total with 12 outer waters": -43.4}, "species": [{"species": "[Zn(C₂H₈N₂)(H₂O)₄]²⁺", "spin": "singlet", "coordination_number": 6, "shape": "octahedral", "opposite_each_other": ["H₂O and H₂O", "H₂O and amine N of C₂H₈N₂", "H₂O and amine N of C₂H₈N₂"], "bonds_to_the_centre": [{"donor": "amine N of C₂H₈N₂", "B3LYP-D4_lengths_Å": [2.125, 2.126], "ωB97M-V_bond_orders": [0.16, 0.15]}, {"donor": "H₂O", "B3LYP-D4_lengths_Å": [2.161, 2.172, 2.192, 2.194], "ωB97M-V_bond_orders": [0.1, 0.1, 0.09, 0.09]}], "ωB97M-V_charges_e": {"Zn": 1.54, "C₂H₈N₂": 0.21, "H₂O, on average": 0.06}, "most_positive_proton": {"on": "O", "ωB97M-V_charge_e": 0.433, "B3LYP-D4_bond_length_Å": 0.971}, "ωB97M-V_levels_eV": {"highest filled": -10.346, "lowest empty": 0.427}, "ωB97M-V_dipole_D": 5.54, "ωB97M-V_SMD_solvation_energy_kJ_per_mol": -844.1, "CCSD_T1_diagnostic": 0.0096, "B3LYP-D4_zero_point_energy_kJ_per_mol": 555.5, "symmetry_number": 2, "searched": {"relaxations by the learned potential": 528, "constitutions ranked by DFT": 37, "forms that DFT began to relax": 13}, "other_forms": [{"form": "[Zn(C₂H₈N₂)(H₂O)₃]²⁺", "spin": "singlet", "shape": "trigonal bipyramidal", "donors": {"amine N of C₂H₈N₂": 2, "H₂O": 3}, "free_energy_above_it_with_no_outer_waters_kJ_per_mol": {"ωB97M-V": 3.8, "PBE0-D3(BJ)": 0.2, "r²SCAN-D4": 5.7, "LC-ωPBE-D3(BJ)": -2.0}}, {"form": "[Zn(C₂H₈N₂)(H₂O)₂]²⁺", "spin": "singlet", "shape": "tetrahedral", "donors": {"amine N of C₂H₈N₂": 2, "H₂O": 2}, "free_energy_above_it_with_no_outer_waters_kJ_per_mol": {"ωB97M-V": 14.3, "PBE0-D3(BJ)": 8.2, "r²SCAN-D4": 19.8, "LC-ωPBE-D3(BJ)": 2.7}}], "forms_compared_with_outer_waters": {"about": "Each is from its own search, and as DFT left it. Their free energies are by ωB97M-V and the learned potential's vibrations, and are unsure by about 10 kJ/mol. ", "forms": [{"form": "[Zn(C₂H₈N₂)(H₂O)₄]²⁺", "spin": "singlet", "shape": "octahedral", "donors": {"amine N of C₂H₈N₂": 2, "H₂O": 4}, "free_energy_kJ_per_mol": 0}, {"form": "[Zn(C₂H₈N₂)(H₂O)₃]²⁺", "spin": "singlet", "shape": "trigonal bipyramidal", "donors": {"amine N of C₂H₈N₂": 2, "H₂O": 3}, "free_energy_kJ_per_mol": 17}]}, "its_clusters_with_outer_waters": [{"hydrogen_bonds_given_to_the_outer_waters": 9, "hydrogen_bonds_taken_from_them": 3, "ωB97M-V_charge_on_them_e": 0.43, "B3LYP-D4_bonds_to_the_centre_Å": {"amine N of C₂H₈N₂": [2.142, 2.145], "H₂O": [2.142, 2.167, 2.172, 2.24]}, "ωB97M-V_chemical_potential_less_that_with_no_outer_waters_kJ_per_mol": -16.3}]}, {"species": "C₂H₈N₂", "spin": "singlet", "most_positive_proton": {"on": "N", "ωB97M-V_charge_e": 0.289, "B3LYP-D4_bond_length_Å": 1.022}, "ωB97M-V_most_negative_donor's_charge_e": -0.72, "ωB97M-V_levels_eV": {"highest filled": -8.885, "lowest empty": 1.43}, "ωB97M-V_dipole_D": 0.48, "ωB97M-V_SMD_solvation_energy_kJ_per_mol": -39.3, "CCSD_T1_diagnostic": 0.0093, "B3LYP-D4_zero_point_energy_kJ_per_mol": 288.7, "symmetry_number": 2, "searched": {"relaxations by the learned potential": 132, "constitutions ranked by DFT": 1, "forms that DFT began to relax": 5}, "its_clusters_with_outer_waters": [{"hydrogen_bonds_given_to_the_outer_waters": 0, "hydrogen_bonds_taken_from_them": 2, "ωB97M-V_charge_on_them_e": -0.24, "ωB97M-V_chemical_potential_less_that_with_no_outer_waters_kJ_per_mol": 13.5}, {"hydrogen_bonds_given_to_the_outer_waters": 1, "hydrogen_bonds_taken_from_them": 2, "ωB97M-V_charge_on_them_e": -0.2, "ωB97M-V_chemical_potential_less_that_with_no_outer_waters_kJ_per_mol": 15.6}, {"hydrogen_bonds_given_to_the_outer_waters": 1, "hydrogen_bonds_taken_from_them": 2, "ωB97M-V_charge_on_them_e": -0.24, "ωB97M-V_chemical_potential_less_that_with_no_outer_waters_kJ_per_mol": 13.2}]}, {"species": "[Zn(C₂H₈N₂)₂(H₂O)₂]²⁺", "spin": "singlet", "coordination_number": 6, "shape": "octahedral", "opposite_each_other": ["H₂O and amine N of C₂H₈N₂", "H₂O and amine N of C₂H₈N₂", "amine N of C₂H₈N₂ and amine N of C₂H₈N₂"], "bonds_to_the_centre": [{"donor": "amine N of C₂H₈N₂", "B3LYP-D4_lengths_Å": [2.137, 2.14, 2.163, 2.166], "ωB97M-V_bond_orders": [0.15, 0.15, 0.13, 0.13]}, {"donor": "H₂O", "B3LYP-D4_lengths_Å": [2.286, 2.291], "ωB97M-V_bond_orders": [0.07, 0.07]}], "ωB97M-V_charges_e": {"Zn": 1.51, "C₂H₈N₂, on average": 0.19, "H₂O, on average": 0.05}, "most_positive_proton": {"on": "O", "ωB97M-V_charge_e": 0.425, "B3LYP-D4_bond_length_Å": 0.97}, "ωB97M-V_levels_eV": {"highest filled": -9.863, "lowest empty": 0.597}, "ωB97M-V_dipole_D": 2.47, "ωB97M-V_SMD_solvation_energy_kJ_per_mol": -780.4, "CCSD_T1_diagnostic": 0.0095, "B3LYP-D4_zero_point_energy_kJ_per_mol": 728.9, "symmetry_number": 1.0, "searched": {"relaxations by the learned potential": 264, "constitutions ranked by DFT": 18, "forms that DFT began to relax": 9}, "other_forms": [{"form": "[Zn(C₂H₈N₂)₂(H₂O)]²⁺", "spin": "singlet", "shape": "trigonal bipyramidal", "donors": {"amine N of C₂H₈N₂": 4, "H₂O": 1}, "free_energy_above_it_with_no_outer_waters_kJ_per_mol": {"ωB97M-V": -2.9, "PBE0-D3(BJ)": -6.7, "r²SCAN-D4": -2.3, "LC-ωPBE-D3(BJ)": -8.4}}, {"form": "[Zn(C₂H₈N₂)₂]²⁺", "spin": "singlet", "shape": "tetrahedral", "donors": {"amine N of C₂H₈N₂": 4}, "free_energy_above_it_with_no_outer_waters_kJ_per_mol": {"ωB97M-V": -8.8, "PBE0-D3(BJ)": -14.8, "r²SCAN-D4": -6.5, "LC-ωPBE-D3(BJ)": -21.1}}], "B3LYP-D4_harmonic_wavenumbers_cm⁻¹": "54 65 71 82 97 108 114 130 143 159 166 186 190 221 246 268 281 289 305 371 375 421 427 446 475 482 523 537 552 613 622 868 872 880 881 961 963 1002 1006 1010 1013 1069 1071 1094 1095 1121 1122 1270 1270 1301 1301 1336 1337 1386 1386 1416 1418 1457 1459 1464 1470 1575 1585 1586 1588 1588 1601 3049 3051 3054 3055 3100 3102 3112 3115 3485 3486 3487 3488 3560 3560 3560 3561 3759 3760 3836 3837", "B3LYP-D4_atoms_Å": "Zn 0.000 0.000 0.000; N 0.775 -0.723 -1.856; C -0.090 -0.179 -2.924; C -1.553 -0.277 -2.503; N -1.748 0.407 -1.208; H 0.753 -1.745 -1.870; H 1.748 -0.453 -2.009; H 0.184 0.878 -3.074; H 0.059 -0.703 -3.881; H -1.830 -1.334 -2.373; H -2.196 0.143 -3.293; H -2.622 0.110 -0.770; H -1.828 1.417 -1.348; N -0.682 0.649 1.922; C 0.067 1.871 2.279; C 0.235 2.751 1.044; N 0.885 1.976 -0.031; H -0.570 -0.068 2.641; H -1.684 0.850 1.871; H -0.432 2.441 3.079; H 1.056 1.564 2.654; H 0.805 3.656 1.306; H -0.754 3.070 0.680; H 1.892 1.909 0.137; H 0.775 2.443 -0.933; O 1.820 -0.908 1.055; O -0.844 -2.085 0.411; H -0.301 -2.533 1.079; H 2.594 -1.032 0.482; H 2.146 -0.367 1.792; H -1.737 -2.070 0.789", "forms_compared_with_outer_waters": {"about": "Each is from its own search, and as DFT left it. Their free energies are by ωB97M-V and the learned potential's vibrations, and are unsure by about 10 kJ/mol. ", "forms": [{"form": "[Zn(C₂H₈N₂)₂(H₂O)₂]²⁺", "spin": "singlet", "shape": "octahedral", "donors": {"amine N of C₂H₈N₂": 4, "H₂O": 2}, "free_energy_kJ_per_mol": 0}, {"form": "[Zn(C₂H₈N₂)₂]²⁺", "spin": "singlet", "shape": "tetrahedral", "donors": {"amine N of C₂H₈N₂": 4}, "free_energy_kJ_per_mol": 21}]}, "its_clusters_with_outer_waters": [{"hydrogen_bonds_given_to_the_outer_waters": 7, "hydrogen_bonds_taken_from_them": 2, "ωB97M-V_charge_on_them_e": 0.26, "B3LYP-D4_bonds_to_the_centre_Å": {"amine N of C₂H₈N₂": [2.143, 2.168, 2.169, 2.173], "H₂O": [2.23, 2.277]}, "ωB97M-V_chemical_potential_less_that_with_no_outer_waters_kJ_per_mol": -7.7}], "the_first_cluster's_B3LYP-D4_atoms_Å": "Zn 0.000 0.000 0.000; N 0.387 -1.327 -1.638; C -0.618 -1.082 -2.690; C -1.967 -0.726 -2.069; N -1.796 0.413 -1.150; H 0.330 -2.292 -1.311; H 1.329 -1.183 -2.015; H -0.266 -0.239 -3.303; H -0.733 -1.951 -3.357; H -2.351 -1.581 -1.492; H -2.694 -0.511 -2.869; H -2.619 0.530 -0.558; H -1.681 1.277 -1.694; N -0.449 1.269 1.700; C 0.417 2.461 1.638; C 0.612 2.883 0.185; N 1.139 1.748 -0.592; H -0.343 0.789 2.594; H -1.433 1.539 1.635; H 0.007 3.301 2.220; H 1.391 2.195 2.076; H 1.274 3.763 0.141; H -0.356 3.174 -0.253; H 2.128 1.607 -0.378; H 1.089 1.934 -1.595; O 1.835 -0.878 1.024; O -1.149 -1.573 1.087; H -1.090 -2.469 0.677; H 2.662 -0.564 0.591; H 1.903 -0.603 1.975; H -0.831 -1.678 2.021; O 4.650 -1.235 -4.757; H 4.887 -2.167 -4.623; H 5.502 -0.774 -4.807; O 2.920 -0.220 -2.840; H 3.569 -0.586 -3.481; H 3.405 -0.104 -1.995; O -3.557 -0.505 1.813; H -4.297 -1.010 1.445; H -2.744 -0.924 1.437; O 4.112 -0.015 -0.304; H 4.881 -0.595 -0.187; H 4.423 0.867 -0.044; O -1.143 2.639 -3.170; H -1.053 3.517 -2.773; H -0.221 2.365 -3.380; O 1.733 -3.600 1.150; H 2.581 -3.969 0.860; H 1.823 -2.614 1.080; O -2.994 -1.184 4.438; H -3.087 -0.398 4.998; H -3.280 -0.896 3.537; O 1.451 1.852 -3.806; H 2.060 2.585 -3.976; H 2.016 1.116 -3.456; O 1.793 -0.225 3.663; H 0.983 -0.773 3.819; H 2.487 -0.633 4.201; O 0.648 -4.289 3.604; H 0.034 -5.022 3.446; H 1.070 -4.115 2.729; O -0.680 -4.011 -0.070; H -1.139 -4.782 0.295; H 0.223 -4.028 0.328; O -0.420 -1.768 3.688; H -0.171 -2.717 3.797; H -1.307 -1.624 4.098"}], "notes_on_the_results": {"doubts": ["C₂H₈N₂: In a cluster with outer waters: It has an imaginary wavenumber of 102i cm⁻¹, which was counted as real, so it may not be a minimum."]}, "run_times": ["a search by a learned potential (OrbMol-v2, with a cheap continuum), with single points by B3LYP-D4 in C-PCM water in PySCF, 3 runs (3 to 28 atoms): 18 to 413 s each on 8 vCPUs (AMD EPYC).", "relaxation of the likeliest forms by B3LYP-D4 in C-PCM water, in PySCF, 3 runs (22 to 28 atoms): 79 to 767 s each on 8 vCPUs (AMD EPYC, Intel Xeon).", "a search by a learned potential (OrbMol-v2, with a cheap continuum), with single points and forces by B3LYP-D4 in C-PCM water in PySCF, 2 runs (28 atoms): 349 to 491 s each on 8 vCPUs (AMD EPYC).", "relaxation of the likeliest forms by B3LYP-D4 in C-PCM water, in PySCF, 2 runs (3 to 12 atoms): 17 to 76 s each on 4 vCPUs (AMD EPYC).", "vibrations by B3LYP-D4 in C-PCM water, in PySCF, 2 runs (3 to 12 atoms): 5 to 132 s each on 4 vCPUs (AMD EPYC).", "def2-TZVPD single points in PySCF, in four functionals in SMD water, and in ωB97M-V also in C-PCM and a vacuum, 17 runs (3 to 31 atoms): 11 to 1,316 s each on 4 vCPUs (AMD EPYC).", "vibrations by B3LYP-D4 in C-PCM water, in PySCF, 6 runs (19 to 31 atoms): 208 to 1,368 s each on 16 vCPUs (AMD EPYC).", "a search of outer waters by a learned potential (OrbMol-v2, with a cheap continuum), 7 runs (48 to 67 atoms): 456 to 1,806 s each on 32 vCPUs (AMD EPYC, Intel Xeon).", "relaxation with outer waters by B3LYP-D4 in C-PCM water, in PySCF, 6 runs (48 to 61 atoms): 734 to 1,336 s each on 16 vCPUs (AMD EPYC, Intel Xeon).", "def2-TZVPD single points in PySCF, in three functionals in SMD water, 4 runs (58 to 67 atoms): 649 to 1,057 s each on 32 vCPUs (AMD EPYC, Intel Xeon).", "vibrations with outer waters by B3LYP-D4 in C-PCM water, in PySCF, 10 runs (48 to 67 atoms): 1,394 to 3,387 s each on 32 vCPUs (AMD EPYC, Intel Xeon).", "def2-TZVPD single points in PySCF, in three functionals in SMD water, 3 runs (48 atoms): 549 to 678 s each on 16 vCPUs (AMD EPYC).", "a search by a learned potential (OrbMol-v2, with a cheap continuum), with single points and forces by B3LYP-D4 in C-PCM water in PySCF (37 atoms): 592 s on 16 vCPUs (Intel Xeon).", "relaxation of the likeliest forms by B3LYP-D4 in C-PCM water, in PySCF (34 atoms): 510 s on 16 vCPUs (AMD EPYC).", "relaxation with outer waters by B3LYP-D4 in C-PCM water, in PySCF (67 atoms): 992 s on 32 vCPUs (Intel Xeon)."]}